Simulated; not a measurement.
{"formula": "CuH10As4O16", "space_group": "P-1", "property": "magnetic ground state among collinear orders", "method": {"name": "r²SCAN+rVV10", "program": "dft", "known_error": "On insulators without a U in our tests, it told rightly whether a magnet has a net moment or is an antiferromagnet in 124 of 135, missed measured ordered moments by 0.4 μB on average, and gave an order to 9 of 22 that really have none. Its competing phases and elements may have used one too. Put on one zero, their energies agreed within 0.13 meV per atom in nine of ten, but about one magnetic run in fifty ended in another state."}, "notes": ["The moments are spins alone, and a site's is that within a sphere whose radius is about 0.4 of its atom's shortest bond.", "A label such as O4 counts that element's sites, in the structure's order.", "Without a U, the gap in r²SCAN+rVV10 of a compound with moments on an open d shell can be several times too narrow."], "caution": "Some of these results are doubtful; see the notes after them.", "values": {"magnetic_order": "antiferromagnetic", "kind_of_order_is_decided_in_this_method": true, "net_moment_μB_per_formula_unit": 0.0, "site_moments_μB": {"Cu": [0.72, -0.72], "O4": [0.05, -0.05], "O6": [0.05, -0.05]}, "list_of_orders": [{"order": "the ground state's order (spins opposed in all of the Cu–Cu pairs at 5.35 Å, none at 7.51 Å and all at 8.10 Å)", "energy_meV_per_magnetic_atom": -3.2}, {"order": "spins opposed in all of the Cu–Cu pairs at 5.35 Å, all at 7.51 Å and none at 8.10 Å", "energy_meV_per_magnetic_atom": -3.2}, {"order": "spins opposed in all of the Cu–Cu pairs at 5.35 Å, none at 7.51 Å and none at 8.10 Å", "energy_meV_per_magnetic_atom": -3.2}, {"order": "spins opposed in all of the Cu–Cu pairs at 5.35 Å, all at 7.51 Å and all at 8.10 Å", "energy_meV_per_magnetic_atom": -3.2}, {"order": "parallel spins", "energy_meV_per_magnetic_atom": 0}]}, "structure": {"cell": {"a": 5.355, "b": 7.514, "c": 8.103, "alpha": 106.16, "beta": 97.82, "gamma": 93.76}, "sites": [["Cu", "1a", 0, 0, 0], ["H", "2i", 0.0216, 0.4097, 0.2162], ["H", "2i", 0.0961, 0.1098, 0.4272], ["H", "2i", 0.3322, 0.2881, 0.9266], ["H", "2i", 0.4141, 0.9609, 0.3041], ["H", "2i", 0.4347, 0.4598, 0.3446], ["As", "2i", 0.0397, 0.2828, 0.6986], ["As", "2i", 0.4162, 0.8094, 0.7913], ["O", "2i", 0.105, 0.2446, 0.4916], ["O", "2i", 0.115, 0.9035, 0.2757], ["O", "2i", 0.1348, 0.5311, 0.2657], ["O", "2i", 0.1427, 0.79, 0.8664], ["O", "2i", 0.3147, 0.3634, 0.8424], ["O", "2i", 0.3284, 0.1548, 0.0541], ["O", "2i", 0.4101, 0.9752, 0.6825], ["O", "2i", 0.4106, 0.6006, 0.6367]], "relaxed_in": "r²SCAN+rVV10", "starting_structure": "a calculated one from the Materials Project"}, "ground_state": {"method": "r²SCAN+rVV10", "program": "dft", "energy_above_hull_meV_per_atom": 4}, "notes_on_the_results": {"notes": ["By their coarse meshes of k-points, the list's energies can be several meV off.", "Spins are opposed in all of the Cu–Cu pairs at 5.35 Å and in none at 7.51 Å. The spins form alternating (1 0 −1) layers, 4.7 Å apart.", "This is the lowest state found from nine collinear starts. The list's distances and energies, per Cu, are from rougher runs with fewer k-points, on the structure relaxed from parallel spins. With the two compared states relaxed and with the full k-points, this state lies 3.3 meV per Cu below parallel spins. The list leaves out further states, from −0.1 up."]}}